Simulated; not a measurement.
{"formula": "Cs3CrS4", "space_group": "Cm", "property": "band gap", "method": {"name": "HSE06, without phonons or spin–orbit coupling", "program": "dft", "known_error": "In our tests on 44 magnetic insulators of 3d metals, HSE06 missed the measured gap, mostly an edge of absorption, by 0.7 eV on average, and was usually too wide."}, "notes": ["Whether the gap is direct is judged in the zone of the magnetic cell, which is twice as large as the crystal's primitive cell and folds its bands.", "HSE06 can open a false gap in a magnetic chalcogenide, pnictide or intermetallic compound of V, Cr, Fe, Co or Ni that is really a metal, or make a real gap far too wide: in one of our tests three times the measured one.", "The remaining notes are on the crystal's structure and ground state.", "Without a U, r²SCAN+rVV10 can turn an insulating sulfide or selenide with moments into a metal, as r²SCAN did GaV₄S₈ in our tests, though most such metals had no gap in HSE06 either.", "r²SCAN+rVV10 can give a metal moments that are too large, or that the real one lacks, and can choose the wrong order."], "caution": "The crystal's structure or ground state is in some doubt; see the notes after the results.", "structure": {"cell": {"a": 8.14, "b": 10.346, "c": 6.588, "beta": 111.63}, "sites": [["Cs", "2a", 0, 0, 0], ["Cs", "4b", 0.2124, 0.2117, 0.5745], ["Cr", "2a", 0.5416, 0, 0.1187], ["S", "2a", 0.5627, 0, 0.8077], ["S", "2a", 0.8005, 0, 0.3746], ["S", "4b", 0.392, 0.1647, 0.1357]], "relaxed_in": "r²SCAN+rVV10", "starting_structure": "a calculated one, made by putting other elements into a structure from the Materials Project or the Crystallography Open Database and relaxing it with the learned potential PET-OMat"}, "values": {"band_gap_eV": 1.19, "gap_type": "indirect", "least_direct_gap_eV": 1.48}, "ground_state": {"method": "r²SCAN+rVV10", "program": "dft", "energy_above_hull_meV_per_atom": 60, "band_gap_eV": 0.0, "magnetic_order": "antiferromagnetic", "kind_of_order_is_decided_in_this_method": false}, "notes_on_the_results": {"notes": ["The structure was relaxed as a metal's, since r²SCAN+rVV10 leaves it no gap.", "The remaining notes are on the crystal's structure and ground state.", "The crystal's structure is within 0.1 Å of space group R3m.", "The crystal's relaxation began in space group I-43m with 8 atoms in the primitive cell, and didn't keep that symmetry.", "The crystal lies 60 meV per atom above another structure of this formula, one from Alexandria in space group Pnma.", "The magnetic order is undecided, since a start with parallel spins from this structure ends lower.", "Against the structure on which the magnetic orders were first compared, the lowest one's relaxation strains the crystal by up to 14.9% and shifts atoms by up to 0.61 Å.", "Relaxed from the crystal's structure, a start with parallel spins ends as low or lower, so the magnetic order is in doubt."]}, "run_times": {"this_property": ["HSE06 single point with band energies (16 atoms, 32 k-points, bands at 3 k-points, spin-polarised): 1.7 min on 32 vCPUs (Intel Xeon)."]}}